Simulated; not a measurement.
{"formula": "V3W", "space_group": "P4/mmm", "property": "magnetic ground state among collinear orders", "method": {"name": "r²SCAN", "program": "dft", "known_error": "On metals of V to Ni other than oxides and halides in our tests, it told rightly whether a magnet has a net moment or is an antiferromagnet in 82 of 96, made strong magnets' net moments 14% too large on average, and gave moments to 13 of 22 that have no magnetic order. Its competing phases and elements may have used any of our builds. Put on one zero, their energies agreed within 0.13 meV per atom in nine of ten, but about one magnetic run in fifty ended in another state."}, "notes": ["The moments are spins alone, and a site's is that within a sphere whose radius is about 0.4 of its atom's shortest bond.", "A label such as V1 counts that element's sites, in the structure's order.", "The values with spin–orbit coupling rest on a further run, with no atom moved and the spins started along c. All the others leave it out.", "Plain r²SCAN's moments in the antiferromagnetic metals that we tested were about right where the measured ones are large, but 1 to 2 μB too high where those are about 2 μB or less. Plain r²SCAN also gives moments, small or large, to many metals that have no magnetic order."], "caution": "Some of these results are doubtful; see the notes after them.", "values": {"magnetic_order": "antiferromagnetic", "kind_of_order_is_decided_in_this_method": true, "net_moment_μB_per_formula_unit": 0.0, "site_moments_μB": {"V1": [0.74, -0.74]}, "with_spin_orbit": {"sizes_of_spin_moments_μB": {"V": {"from": 0.0, "to": 0.79}}}, "without_it_on_the_same_k_points": {"sizes_of_spin_moments_μB": {"V": {"from": 0.0, "to": 0.84}}}, "list_of_orders": [{"order": "the ground state's order (spins opposed in all of the V1–V1 pairs at 3.04 Å and half at 4.28 Å)", "energy_meV_per_magnetic_atom": -3.0}, {"order": "parallel spins (0.5 μB on V)", "energy_meV_per_magnetic_atom": 0}, {"order": "spins opposed in all of the V1–V1 pairs at 3.04 Å and none at 4.28 Å (0.6 μB on V)", "energy_meV_per_magnetic_atom": 5.2}, {"order": "spins opposed in all of the V1–V1 pairs at 3.04 Å and none at 4.28 Å (0.5 μB on V)", "energy_meV_per_magnetic_atom": 5.3}]}, "structure": {"cell": {"a": 4.291, "c": 3.035}, "sites": [["V", "1a", 0, 0, 0], ["V", "2e", 0, 0.5, 0.5], ["W", "1c", 0.5, 0.5, 0]], "relaxed_in": "r²SCAN", "starting_structure": "a calculated one from the Alexandria database"}, "ground_state": {"method": "r²SCAN", "program": "dft", "energy_above_hull_meV_per_atom": 7}, "notes_on_the_results": {"notes": ["By their coarse meshes of k-points, the list's energies can be several meV off.", "Another structure of this formula, one built by analogy with a form of V₃Mo, in space group Fm-3m, lies 6 meV per atom below the crystal.", "Spins are opposed in all of the V1–V1 pairs at 3.03 Å and in half at 4.29 Å. The spins form alternating (101) layers, 2.5 Å apart.", "This is the lowest state found from nine collinear starts. The list's distances and energies, per magnetic atom, are from rougher runs with fewer k-points, on the structure relaxed from parallel spins. With the two compared states relaxed and with the full k-points, this state lies 5.9 meV per magnetic atom below parallel spins. The list leaves out further states, from +6.4 up. The atoms that count as magnetic here are 1/3 of the V."]}}